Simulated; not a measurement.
{"material": "amorphous SiO₂/largely crystalline HfO₂ with an oxide layer of 75% Ga and 25% Mo", "family": "dipole layers between amorphous silica and largely crystalline hafnia", "design": {"dopant": "Mo", "codopant": "Ga", "share": 75}, "added_cations_1e14_per_cm2": {"Ga": 5.44, "Mo": 1.81}, "method": "Learned potentials made this structure. NEP89 quenched the two films, and PET-MAD relaxed them, and then, with every mass set to 25 u, melted the middle of the stack at 5000 K, held it at 3200 K for 4.5 ps, cooled it to 1400 K in 9 ps and then to 100 K, and relaxed it. r²SCAN at 500 eV (PAW, Γ point, dipole correction) then relaxed it for up to 12 steps, towards 0.12 eV/Å. Atoms tagged 0 stayed where the potentials put them, and those tagged 2 moved as one body. The undoped stacks' and crystalline oxides' values were calculated beforehand in the DFT code, with the same PAW files. A threshold shift is the vacuum step of a blank, which is the same stack with a layer of HfO₂, less this stack's.", "check_against_measurements": "This method missed its check: for six elements, differences between mean shifts were 0.32 V off, where 0.25 was allowed and predicting no change gives 0.44. That supports a large change's direction, and not its size. The other quantities are unchecked. No measured shift was compared for Ga. No measured shift was compared for Mo.", "limits": "There is no silicon channel, gate metal or fixed charge, and the layer was put at the interface by hand. The potentials have no explicit long-range electrostatics. PET-MAD's energies favour large dipoles more than r²SCAN's do, so it probably exaggerates differences between layers. The slab's free faces can set its gap. The melt's height is fixed by an assumed volume for each oxide, which the added thickness mostly repeats.", "note": "This is one small glass. Its step scatters from glass to glass by 0.6 to 1.2 V, depending on the layer, so only the mean of many is a prediction. A state's shares are as the DFT code divides it among the atoms, and another division would give other shares.", "zero_of_the_shifts": "The blank only adds HfO₂ to HfO₂, which should shift nothing, yet its vacuum step lies 0.26 ± 0.05 V from that of the stack with no layer, for an unknown cause. So the zero of these shifts is unsure by about that much, and those from the blank were mostly more negative than the measured ones.", "threshold_shift_of_all_cells_V": {"mean": 0.204, "standard_error": 0.068, "cells": 126, "mean_from_the_stack_with_no_layer": 0.467}, "r2SCAN": {"vacuum_step_hafnia_less_silica_eV": -2.477, "slab_gap_eV": 2.585, "highest_filled_state_shares": {"O": 0.94, "Si": 0.0, "Hf": 0.01, "Ga": 0.05, "Mo": 0.0}, "lowest_empty_state_shares": {"O": 0.4, "Si": 0.0, "Hf": 0.04, "Ga": 0.01, "Mo": 0.55}, "threshold_shift_V": 1.125, "largest_force_left_eV_per_angstrom": 0.101, "dopants": {"Ga": {"effective_coordination_number": 4.05, "oxygen_bond_angstrom": 1.867, "share_of_its_oxygens_on_Si": 0.33, "share_of_its_oxygens_on_Hf": 0.48}, "Mo": {"effective_coordination_number": 4.09, "oxygen_bond_angstrom": 1.792, "share_of_its_oxygens_on_Si": 0.0, "share_of_its_oxygens_on_Hf": 0.56}}, "Si_O_Si_bridges": 44, "oxygens_on_one_Si": 8, "O_O_bonds": 0}, "structure_from_the_learned_potentials": {"cell_angstrom": [10.5, 10.5, 29.0], "elements": "O O O O Si O O Si O Si O Si O O O O O Si Si O O Si Si Si O Si O O O Si O O O Si Si O O O Si O Si O O Si O Si O O Si O O O O O Si O O O O O O Si O Si Si O O O Si O O Si O O Hf O O O O O Hf O Hf Hf O O O Hf Hf O Hf Hf O O Hf Hf O O O O O O O O O Hf O O Hf Hf O O O O O O O Hf O O O Hf Hf Hf O Hf Hf O O O Hf O O O Hf O O O Hf O Hf O Hf O O O O O O O Ga O Ga Mo O O Ga Ga Ga O Ga O Mo O O O O", "tags": "11101010110011101010101001111111010100000111000000000001100111001111000111221212221211212222211111112212122121221211212111211122221221122111212211111111111111111111111", "positions_angstrom": [[2.769, 6.038, 11.532], [7.89, 8.262, 9.723], [7.035, 1.723, 12.215], [5.884, 2.443, 5.503], [0.447, 3.178, 11.19], [0.564, 1.267, 5.418], [5.694, 2.748, 10.246], [8.22, 1.629, 8.303], [8.734, 5.879, 9.202], [3.995, 5.508, 10.494], [4.979, 0.571, 7.268], [3.121, 4.092, 7.686], [7.174, 8.993, 12.16], [0.862, 9.723, 9.686], [1.779, 8.561, 11.886], [8.508, 2.124, 5.263], [9.67, 8.996, 11.548], [9.2, 8.319, 5.88], [1.623, 8.436, 8.998], [8.0, 7.351, 5.274], [5.33, 0.322, 9.998], [5.835, 0.018, 8.521], [8.258, 8.196, 11.313], [1.862, 1.843, 8.78], [3.276, 1.653, 5.634], [4.532, 7.913, 8.951], [8.268, 1.997, 9.861], [3.356, 4.863, 9.139], [10.245, 4.574, 10.787], [1.456, 7.003, 11.502], [7.674, 4.191, 11.123], [1.073, 7.145, 9.889], [7.012, 6.582, 7.551], [8.775, 5.305, 10.719], [3.934, 6.487, 6.173], [3.18, 8.688, 9.382], [9.583, 1.3, 7.5], [5.411, 6.386, 5.478], [4.66, 1.943, 6.453], [0.157, 7.94, 5.231], [6.974, 6.236, 5.95], [0.871, 0.412, 12.164], [3.245, 1.828, 9.587], [7.185, 2.659, 10.929], [1.915, 0.639, 7.689], [9.534, 1.0, 5.896], [1.792, 3.168, 7.818], [2.84, 7.321, 5.314], [8.152, 7.243, 8.511], [7.395, 0.229, 8.115], [2.162, 9.77, 5.428], [4.149, 7.168, 7.614], [7.429, 4.682, 5.632], [3.195, 5.057, 6.398], [1.643, 8.293, 5.811], [4.026, 1.356, 12.003], [4.903, 6.789, 10.072], [9.048, 9.944, 5.629], [7.467, 2.858, 7.545], [8.465, 6.612, 11.656], [3.151, 2.653, 14.184], [10.199, 1.194, 13.167], [4.41, 3.12, 7.542], [1.981, 0.748, 6.043], [4.538, 1.635, 10.524], [0.723, 2.17, 9.914], [5.692, 8.903, 8.507], [1.836, 3.41, 12.026], [7.337, 3.072, 5.937], [9.196, 7.953, 7.483], [1.437, 8.235, 7.408], [0.639, 9.551, 11.289], [2.202, 3.829, 18.438], [4.226, 6.167, 19.491], [2.209, 0.596, 23.341], [0.457, 6.995, 23.765], [9.399, 3.353, 17.922], [2.213, 9.843, 21.757], [7.595, 0.547, 19.429], [5.71, 9.85, 21.753], [9.208, 0.597, 23.339], [5.71, 7.323, 21.954], [9.162, 9.896, 19.634], [5.709, 0.6, 23.338], [2.289, 1.602, 17.019], [0.13, 0.503, 18.837], [5.709, 2.073, 21.948], [3.832, 2.419, 18.253], [7.46, 8.437, 22.237], [7.46, 4.554, 23.71], [5.709, 5.849, 23.342], [0.461, 3.182, 22.239], [3.961, 4.554, 23.714], [4.984, 4.969, 14.607], [0.437, 7.34, 17.848], [0.731, 2.382, 18.336], [4.052, 3.539, 20.118], [5.629, 3.608, 18.004], [5.87, 8.555, 18.197], [0.259, 3.326, 20.119], [0.459, 4.552, 23.71], [9.21, 7.318, 21.944], [0.443, 8.756, 20.165], [7.462, 6.997, 23.764], [7.534, 8.538, 20.098], [7.46, 3.187, 22.236], [2.209, 7.315, 21.951], [5.959, 10.203, 14.33], [3.958, 8.435, 22.241], [9.167, 4.6, 19.556], [7.46, 9.804, 23.712], [0.458, 9.802, 23.708], [7.488, 3.504, 20.149], [2.21, 2.065, 21.949], [4.89, 0.798, 18.516], [3.868, 8.951, 19.91], [3.957, 6.995, 23.769], [5.815, 4.648, 19.694], [9.211, 2.068, 21.95], [2.409, 1.422, 19.449], [0.473, 6.473, 12.628], [2.412, 5.21, 19.736], [3.959, 3.186, 22.239], [3.914, 7.789, 18.09], [0.509, 5.951, 19.431], [2.005, 10.01, 19.63], [2.209, 5.846, 23.343], [5.709, 4.601, 21.755], [3.959, 1.745, 23.765], [3.961, 9.804, 23.714], [3.272, 4.384, 13.125], [7.458, 1.747, 23.763], [9.207, 9.846, 21.754], [2.051, 8.734, 18.042], [5.906, 10.056, 19.594], [9.21, 4.595, 21.753], [0.459, 1.744, 23.768], [5.905, 6.203, 17.142], [7.522, 7.35, 18.337], [0.47, 6.998, 15.974], [9.209, 5.848, 23.336], [4.175, 8.442, 16.161], [0.46, 8.432, 22.236], [2.212, 4.594, 21.758], [9.01, 5.908, 17.699], [8.976, 0.353, 13.68], [7.228, 4.022, 15.964], [7.408, 5.951, 19.688], [0.845, 3.707, 16.347], [3.825, 3.863, 16.522], [2.586, 1.189, 13.057], [0.831, 1.47, 14.29], [2.274, 4.961, 16.391], [5.626, 4.652, 16.227], [2.168, 5.37, 14.561], [4.603, 4.562, 11.644], [1.85, 2.393, 15.464], [9.223, 4.459, 16.39], [0.344, 6.041, 14.373], [9.897, 2.465, 12.226], [7.278, 0.103, 12.994], [4.483, 7.954, 13.419], [4.461, 9.216, 14.53], [3.049, 10.26, 14.164], [2.463, 6.283, 17.669], [9.461, 4.946, 14.707], [9.19, 8.516, 18.066]]}, "structure_after_r2SCAN": {"cell_angstrom": [10.5, 10.5, 29.0], "elements": "O O O O Si O O Si O Si O Si O O O O O Si Si O O Si Si Si O Si O O O Si O O O Si Si O O O Si O Si O O Si O Si O O Si O O O O O Si O O O O O O Si O Si Si O O O Si O O Si O O Hf O O O O O Hf O Hf Hf O O O Hf Hf O Hf Hf O O Hf Hf O O O O O O O O O Hf O O Hf Hf O O O O O O O Hf O O O Hf Hf Hf O Hf Hf O O O Hf O O O Hf O O O Hf O Hf O Hf O O O O O O O Ga O Ga Mo O O Ga Ga Ga O Ga O Mo O O O O", "tags": "11101010110011101010101001111111010100000111000000000001100111001111000111221212221211212222211111112212122121221211212111211122221221122111212211111111111111111111111", "positions_angstrom": [[2.797, 6.065, 11.506], [7.887, 8.263, 9.725], [7.044, 1.763, 12.203], [5.884, 2.443, 5.503], [0.462, 3.196, 11.181], [0.564, 1.267, 5.418], [5.717, 2.772, 10.204], [8.22, 1.629, 8.303], [8.753, 5.891, 9.202], [4.013, 5.521, 10.462], [4.979, 0.571, 7.268], [3.121, 4.092, 7.686], [7.22, 9.019, 12.171], [0.892, 9.755, 9.678], [1.811, 8.598, 11.867], [8.508, 2.124, 5.263], [9.695, 9.021, 11.525], [9.2, 8.319, 5.88], [1.647, 8.469, 8.98], [8.0, 7.351, 5.274], [5.338, 0.337, 10.001], [5.835, 0.018, 8.521], [8.283, 8.214, 11.304], [1.862, 1.843, 8.78], [3.276, 1.653, 5.634], [4.545, 7.92, 8.938], [8.285, 2.007, 9.86], [3.348, 4.868, 9.135], [10.267, 4.591, 10.775], [1.494, 7.045, 11.46], [7.693, 4.216, 11.112], [1.102, 7.174, 9.863], [7.012, 6.582, 7.551], [8.8, 5.326, 10.718], [3.934, 6.487, 6.173], [3.203, 8.711, 9.373], [9.583, 1.3, 7.5], [5.411, 6.386, 5.478], [4.66, 1.943, 6.453], [0.157, 7.94, 5.231], [6.974, 6.236, 5.95], [0.885, 0.443, 12.159], [3.246, 1.83, 9.587], [7.2, 2.688, 10.906], [1.915, 0.639, 7.689], [9.534, 1.0, 5.896], [1.792, 3.168, 7.818], [2.84, 7.321, 5.314], [8.152, 7.243, 8.511], [7.395, 0.229, 8.115], [2.162, 9.77, 5.428], [4.149, 7.168, 7.614], [7.429, 4.682, 5.632], [3.195, 5.057, 6.398], [1.643, 8.293, 5.811], [4.069, 1.446, 11.996], [4.924, 6.798, 10.057], [9.048, 9.944, 5.629], [7.467, 2.858, 7.545], [8.492, 6.634, 11.658], [3.184, 2.748, 14.165], [10.226, 1.225, 13.16], [4.41, 3.12, 7.542], [1.981, 0.748, 6.043], [4.56, 1.667, 10.498], [0.73, 2.176, 9.919], [5.705, 8.907, 8.504], [1.852, 3.415, 12.028], [7.337, 3.072, 5.937], [9.196, 7.953, 7.483], [1.437, 8.235, 7.408], [0.662, 9.581, 11.277], [2.246, 4.152, 18.296], [4.225, 6.477, 19.373], [2.235, 1.004, 23.242], [0.482, 7.402, 23.666], [9.41, 3.663, 17.873], [2.238, 10.25, 21.658], [7.6, 0.86, 19.302], [5.736, 10.258, 21.654], [9.234, 1.005, 23.24], [5.735, 7.731, 21.855], [9.185, 10.229, 19.511], [5.735, 1.007, 23.238], [2.326, 1.826, 16.998], [0.153, 0.833, 18.717], [5.735, 2.481, 21.848], [3.859, 2.699, 18.188], [7.486, 8.844, 22.138], [7.486, 4.962, 23.611], [5.734, 6.257, 23.243], [0.486, 3.59, 22.14], [3.986, 4.961, 23.614], [5.045, 5.132, 14.536], [0.469, 7.657, 17.678], [0.752, 2.706, 18.251], [4.07, 3.885, 20.027], [5.679, 3.861, 17.957], [5.869, 8.828, 18.091], [0.331, 3.736, 20.022], [0.485, 4.96, 23.611], [9.236, 7.726, 21.845], [0.473, 9.146, 20.082], [7.488, 7.404, 23.665], [7.563, 8.879, 19.99], [7.486, 3.594, 22.137], [2.235, 7.723, 21.852], [5.986, 10.265, 14.285], [3.984, 8.842, 22.142], [9.191, 4.961, 19.454], [7.485, 10.212, 23.613], [0.484, 10.21, 23.608], [7.517, 3.876, 20.058], [2.235, 2.473, 21.85], [4.859, 1.041, 18.424], [3.883, 9.27, 19.84], [3.983, 7.403, 23.67], [5.834, 4.994, 19.584], [9.236, 2.476, 21.85], [2.409, 1.784, 19.416], [0.49, 6.514, 12.557], [2.4, 5.521, 19.618], [3.984, 3.593, 22.14], [3.906, 8.079, 17.988], [0.527, 6.319, 19.308], [2.041, 10.354, 19.52], [2.234, 6.253, 23.243], [5.734, 5.009, 21.656], [3.984, 2.153, 23.666], [3.986, 10.211, 23.615], [3.305, 4.463, 13.097], [7.484, 2.154, 23.663], [9.232, 10.254, 21.655], [2.074, 9.04, 17.938], [5.933, 10.34, 19.486], [9.236, 5.003, 21.654], [0.485, 2.151, 23.669], [6.011, 6.402, 17.047], [7.549, 7.667, 18.204], [0.478, 7.28, 15.824], [9.235, 6.256, 23.237], [4.201, 8.512, 16.031], [0.486, 8.839, 22.137], [2.237, 5.002, 21.659], [9.018, 6.204, 17.587], [9.004, 0.389, 13.691], [7.273, 4.162, 15.882], [7.425, 6.31, 19.589], [0.875, 3.863, 16.271], [3.892, 4.063, 16.45], [2.597, 1.316, 13.002], [0.851, 1.534, 14.282], [2.32, 5.128, 16.344], [5.688, 4.846, 16.153], [2.206, 5.507, 14.512], [4.618, 4.574, 11.615], [1.853, 2.525, 15.406], [9.154, 4.7, 16.315], [0.394, 6.198, 14.314], [9.908, 2.495, 12.225], [7.321, 0.146, 12.96], [4.5, 8.054, 13.27], [4.474, 9.295, 14.402], [3.068, 10.348, 14.073], [2.465, 6.561, 17.538], [9.492, 5.132, 14.647], [9.229, 8.824, 17.964]]}, "run_times": ["melt and quench of 2 cells with the learned potential PET-MAD, 64 runs (167 atoms): 2,276 to 6,122 s each on 4 vCPUs (AMD EPYC, Intel Xeon).", "r²SCAN relaxation, 128 runs (167 atoms): 87 to 890 s each on 16 vCPUs (AMD EPYC, Intel Xeon).", "HSE06 single point, 4 runs (167 atoms): 673 to 1,024 s each on 16 vCPUs (AMD EPYC, Intel Xeon)."]}